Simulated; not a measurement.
{"formula": "CdZnS2", "space_group": "Pmc2_1", "property": "surface energy and band edges", "of": {"face": "(1 1 0)", "termination": "CdZnS2, with CdZnS2 at 1.13 Å beneath it as cut"}, "method": {"name": "r²SCAN on a slab, with HSE06 for the band edges that are marked so", "program": "dft", "known_error": "In our tests on ten faces, ionisation energies were on average 0.4 eV off in HSE06 and 0.8 in r²SCAN, and up to 1.1 and 1.7 too low (MgO), and seven faces' affinities 0.3 and 0.4 eV off on average, and up to 0.9 and 1.2; the surface energy is untested."}, "notes": ["The cut breaks 3.8 Cd–S (2.53 Å) and 3.8 Zn–S (2.36 Å) bonds per nm², for the two new faces together.", "The slab is bare and stoichiometric. A learned potential (PET-OMat) chose its cut and starting positions, from which r²SCAN relaxed it, with its middle held. A reconstruction may have been missed.", "The remaining notes are on the crystal's structure and ground state.", "The gap in r²SCAN is typically 20 to 30% too narrow, by our tests."], "values": {"surface_energy_J_per_m2": 0.44, "ionisation_energy_eV": 6.25, "electron_affinity_eV": 4.25, "ionisation_energy_hse06_eV": 6.66, "electron_affinity_hse06_eV": 4.04, "gap_at_face_eV": 2.01, "tensile_surface_stress_averaged_over_directions_N_per_m": 0.1, "outer_atoms_move_out_from_slab_middle_A": {"S": {"least": 0.07, "greatest": 0.2}, "Zn": -0.58, "Cd": -0.46}}, "structure": {"cell": {"a": 3.951, "b": 6.937, "c": 6.516}, "sites": [["Cd", "2a", 0, 0.1718, 0], ["Zn", "2b", 0.5, 0.338, 0.4961], ["S", "2a", 0, 0.1803, 0.3903], ["S", "2b", 0.5, 0.3533, 0.8548]], "relaxed_in": "r²SCAN", "starting_structure": "a calculated one from the Alexandria database", "slab": {"atoms": 40, "thickness_A": 17.2, "surface_cell": {"a": 6.52, "b": 7.98, "gamma": 90.0}}}, "ground_state": {"method": "r²SCAN", "program": "dft", "energy_above_hull_meV_per_atom": 13, "magnetic_order": "none"}, "run_times": {"this_property": ["The learned potential PET-OMat, first guess at the structure, which DFT may not use (8 atoms): 10 s on 4 vCPUs (AMD EPYC).", "The learned potential PET-OMat, screening and relaxations of candidate slabs, 3 runs (at most 128 atoms): from 25 s (1 face) to 2.6 min (13 faces) on 16 vCPUs, summing to 3.8 min.", "r²SCAN relaxation in a fixed cell, 2 runs (16 atoms, 15 k-points, cell with vacuum): 29 s (3 steps) and 33 s (4 steps) on 4 vCPUs (AMD EPYC).", "r²SCAN relaxation in a fixed cell, 6 runs (cell with vacuum): from 14 s (24 atoms, 9 k-points, 4 steps) to 71 s (40 atoms, 9 k-points, 5 steps) on 16 vCPUs, summing to 2.9 min.", "r²SCAN single point, 13 runs: from 11 s (8 atoms, 96 k-points) to 50 s (24 atoms, 24 k-points, cell with vacuum) on 4 vCPUs (AMD EPYC), summing to 5.7 min.", "r²SCAN single point, 3 runs (40 atoms, 12 k-points, cell with vacuum): 22 to 30 s each on 16 vCPUs (AMD EPYC), summing to 75 s.", "r²SCAN single point with band energies, 4 runs (cell with vacuum): from 33 s (24 atoms, 24 k-points, bands at 26 k-points) to 46 s (40 atoms, 12 k-points, bands at 16 k-points) on 16 vCPUs (AMD EPYC), summing to 2.6 min.", "r²SCAN single point with band energies, 2 runs (8 atoms, 54 k-points, bands at 1 k-point): 8 to 12 s each on 4 vCPUs (AMD EPYC).", "HSE06 single point (8 atoms, 54 k-points): 13 s on 16 vCPUs (AMD EPYC).", "HSE06 single point, 4 runs (cell with vacuum): from 2.1 min (16 atoms, 8 k-points) to 4.7 min (24 atoms, 4 k-points) on 16 vCPUs (AMD EPYC), summing to 12 min.", "Together these used 6.6 vCPU-hours.", "These runs were for 4 cuts of its faces together."]}}